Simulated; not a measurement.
{"formula": "Tl3Ag(SeO4)2", "space_group": "P-3m1", "property": "relaxed structure and formation energy", "method": {"name": "r²SCAN", "program": "our DFT code", "known_error": "On oxides and halides in our tests, it missed measured formation enthalpies by 0.07 eV per atom and volumes by 1% on average. Its competing phases and elements may have used any of our builds. Put on one zero, their energies agreed within 0.13 meV per atom in nine of ten, but about one magnetic run in fifty ended in another state."}, "notes": ["A learned potential took the relaxation's first steps, and DFT finished it. No distortion of lower symmetry was looked for, except any that an order of spins or orbitals brings, so the crystal may be unstable against one.", "The values with spin–orbit coupling rest on a further run, with no atom moved. All the others leave it out. In our tests on six compounds, our DFT code and VASP differed by 0.01 eV per atom on average in the coupling's effect on the formation energy.", "The hull is built from a list of measured and predicted phases of these elements, in the same method. Most of those were relaxed by a learned potential and then loosely by DFT, which in a few left the potential's cell as it was.", "In our tests the cohesive energies of 22 transition metals missed by 0.4 eV per atom on average, and a compound carries its elements' errors in proportion.", "Without spin–orbit coupling, which lowers free atoms of Tl, Pb, Bi and Po, the cohesive energy is too high.", "A label such as Tl1 counts that element's sites, in the structure's order.", "The formation energy is relative to hcp Tl, fcc Ag, trigonal Se and O₂ molecules.", "Our list of phases has no other structure of this formula, so none was compared.", "r²SCAN puts Cu's and Ag's filled d levels too high, so such a compound's gap is typically 0.8 to 1.5 eV too narrow, and can close."], "structure": {"cell": {"a": 5.963, "c": 7.777}, "sites": [["Tl", "1a", 0, 0, 0], ["Tl", "2d", "1/3", "2/3", 0.3308], ["Ag", "1b", 0, 0, 0.5], ["Se", "2d", "1/3", "2/3", 0.784], ["O", "2d", "1/3", "2/3", 0.9943], ["O", "6i", 0.1826, 0.8174, 0.7093]], "relaxed_in": "r²SCAN", "before_relaxation": {"source": "a calculated one from the Alexandria database", "space_group": "P-3m1", "cell": {"a": 6.104, "c": 7.938}, "sites": [["Tl", "1a", 0, 0, 0], ["Tl", "2d", "1/3", "2/3", 0.3221], ["Ag", "1b", 0, 0, 0.5], ["Se", "2d", "1/3", "2/3", 0.7776], ["O", "2d", "1/3", "2/3", 0.9872], ["O", "6i", 0.1829, 0.8171, 0.7045]]}}, "values": {"formation_energy_eV_per_atom": -0.805, "energy_above_hull_meV_per_atom": 13, "cohesive_energy_eV_per_atom": 3.44, "band_gap_eV": 3.22, "gap_is_direct": false, "least_direct_gap_eV": 3.24, "density_g_per_cm3": 6.98, "volume_Å3_per_atom": 17.1, "magnetic_order": "none", "formation_energy_with_spin_orbit_eV_per_atom": -0.761, "band_gap_with_spin_orbit_eV": 3.14, "least_direct_gap_with_spin_orbit_eV": 3.16, "dimensions_of_bonding": 3, "is_polar": false, "nearest_neighbours_Å": {"Se–O": 1.64, "Ag–O": 2.49, "Tl–O": 2.62}, "neighbours": {"Tl1": "12 O (6 at 2.94 and 6 at 3.44 Å)", "Tl2": "7 O (1 at 2.62 and 6 at 3.00 Å) [3 more O at 3.33 Å]", "Ag": "6 O at 2.49 Å [AgO₆ octahedron, angles 82 to 98°]", "Se": "4 O (1 at 1.64 and 3 at 1.66 Å) [SeO₄ tetrahedron]", "O1": "1 Se at 1.64 Å and 4 Tl (1 at 2.62 and 3 at 3.44 Å)", "O2": "1 Se at 1.66 Å, 1 Ag at 2.49 Å (Se–O–Ag 160°) and 3 Tl (1 at 2.94 and 2 at 3.00 Å)"}, "shortest_distances_of_other_pairs_Å": {"Tl–Se": 3.52, "Tl–Ag": 3.69}, "lowest_mixture_of_other_formulas": [{"formula": "Tl2SeO4", "space_group": "P2_12_12_1", "share_of_atoms": 0.75, "formation_energy_eV_per_atom": -0.91, "structure_is_from": "the Materials Project"}, {"formula": "Ag2SeO4", "space_group": "Fddd", "share_of_atoms": 0.25, "formation_energy_eV_per_atom": -0.54, "structure_is_from": "the Materials Project"}], "energy_above_that_mixture_meV_per_atom": 13}, "notes_on_the_results": {"notes": ["Through its 12 O, Tl1 shares faces with 6 Tl and 2 Ag, and edges with 6 Tl and 6 Se. Through its 7 O, Tl2 shares faces with 3 Tl, edges with 3 Ag and 3 Se, and corners with 6 Tl and 1 Se. Through its 6 O, Ag shares faces with 2 Tl, edges with 6 Tl, and corners with 6 Se. Through its 4 O, Se shares edges with 6 Tl, and corners with 1 Tl and 3 Ag.", "No moments survive from a start with parallel spins.", "The band gap is indirect, from a point near k = (0.22, 0.22, 0.5) to A. The least direct gap lies at A. Here k is in the reciprocal axes of the conventional cell."]}, "run_times": {"relaxation_and_ground_state": ["The learned potential PET-MAD, first guess at the structure, which DFT may not use (14 atoms): 10 s on 4 vCPUs (Intel Xeon).", "Our DFT code, r²SCAN single point, 2 runs (14 atoms, 36 k-points): 7 s and 17 s (spin-polarised) on 4 vCPUs (Intel Xeon).", "Our DFT code, r²SCAN relaxation (14 atoms, 36 k-points, 6 steps): 13 s on 4 vCPUs (Intel Xeon).", "Our DFT code, r²SCAN relaxation (14 atoms, 240 k-points, 2 steps): 5 s on 16 vCPUs (Intel Xeon).", "Our DFT code, r²SCAN single point with band energies, 2 runs (14 atoms, 36 k-points): 14 s (bands at 25 k-points) and 15 s (bands at 40 k-points) on 4 vCPUs (Intel Xeon).", "Our DFT code, r²SCAN+SOC single point with band energies (14 atoms, 36 k-points, bands at 7 k-points): 8 s on 16 vCPUs (Intel Xeon).", "Together these used 8.5 vCPU-minutes."]}}